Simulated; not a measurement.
{"material": "amorphous Sb₄₆Se₅₄", "nominal_atomic_percent": {"Sb": 46.0, "Se": 54.0}, "how_its_cells_were_made": "A learned potential (a NEP) cooled 6 melts of about 100 atoms (starting temperature 1200 K) at 0.7 to 2.1 K/ps, under 0.3 GPa, and another, PET-MAD, annealed them. VASP, in r²SCAN+rVV10 without spin, then relaxed each glass's atoms and volume at 0 K. The melts were cooled under a load, which was chosen to bring six trial glasses near their measured densities. So fast a quench leaves more disorder than a real glass has, and the composition may really crystallise or unmix.", "cell": "Number 2 of 6. One cell's values scatter about the glass's.", "atoms_in_the_cell": {"Sb": 46, "Se": 54}, "structure": {"method": "A learned potential's quench, last relaxed in r²SCAN+rVV10 by our DFT code.", "cubic_cell_side_angstrom": 14.491, "positions_angstrom": {"Sb": [[8.78, 13.37, 1.8], [4.45, 4.39, 9.77], [11.55, 6.56, 0.5], [13.2, 9.69, 8.24], [13.3, 8.42, 13.56], [13.3, 13.03, 3.4], [2.71, 13.7, 8.42], [4.86, 13.37, 0.02], [0.43, 5.23, 2.16], [10.71, 11.55, 11.23], [1.67, 11.13, 5.79], [6.39, 6.76, 6.0], [3.41, 2.35, 6.48], [5.89, 5.23, 1.12], [14.4, 5.0, 9.34], [8.99, 3.61, 8.12], [1.36, 2.09, 11.93], [8.17, 8.73, 9.15], [2.1, 4.97, 6.27], [0.44, 12.12, 0.05], [8.04, 8.85, 1.43], [12.77, 1.21, 2.07], [12.65, 1.42, 9.79], [8.7, 1.67, 4.45], [7.95, 1.22, 9.57], [1.66, 8.32, 10.21], [2.52, 8.09, 3.74], [6.18, 12.02, 6.94], [9.84, 5.47, 4.09], [11.12, 12.75, 6.86], [2.99, 6.43, 13.54], [4.7, 10.58, 10.31], [8.03, 12.61, 10.73], [12.27, 2.26, 5.69], [8.17, 10.09, 4.83], [2.24, 1.91, 1.86], [14.16, 8.52, 4.54], [13.51, 10.06, 1.47], [12.0, 13.22, 13.28], [7.37, 1.65, 13.23], [11.03, 11.39, 0.84], [1.55, 13.22, 2.46], [11.74, 6.13, 8.66], [8.1, 6.67, 12.63], [5.33, 14.4, 3.87], [2.56, 10.41, 13.66]], "Se": [[0.43, 6.44, 11.52], [7.14, 1.12, 2.3], [11.48, 10.22, 6.31], [13.99, 2.37, 7.71], [8.5, 11.76, 8.19], [10.26, 3.2, 2.88], [6.71, 0.03, 6.04], [3.3, 6.19, 8.26], [9.82, 9.53, 13.96], [5.87, 1.63, 11.13], [2.57, 4.1, 0.36], [4.51, 2.42, 4.13], [1.13, 7.89, 0.29], [4.71, 7.51, 0.72], [6.21, 8.55, 4.06], [3.65, 5.76, 4.37], [10.53, 5.74, 12.69], [8.33, 6.22, 1.33], [7.02, 11.67, 2.87], [8.77, 7.74, 6.69], [10.15, 14.01, 4.0], [2.73, 11.09, 3.23], [5.54, 3.21, 7.72], [2.47, 2.68, 9.63], [14.08, 7.51, 7.01], [10.9, 0.67, 0.22], [3.08, 9.01, 6.13], [12.17, 12.69, 9.33], [6.32, 4.74, 13.08], [7.61, 6.27, 10.05], [9.94, 9.1, 3.19], [11.91, 8.45, 10.12], [7.45, 4.68, 4.78], [1.9, 11.3, 8.56], [4.32, 1.34, 14.18], [6.95, 10.33, 11.62], [0.5, 2.99, 3.69], [13.56, 3.43, 11.34], [3.12, 13.34, 5.87], [7.32, 13.45, 13.57], [3.59, 12.58, 12.39], [10.18, 1.4, 7.16], [5.78, 9.23, 8.2], [10.68, 4.05, 9.99], [0.18, 0.04, 10.86], [0.2, 1.12, 0.29], [13.5, 13.77, 5.9], [11.5, 4.73, 6.09], [3.96, 8.09, 11.41], [5.28, 13.21, 9.1], [12.94, 6.63, 3.35], [0.84, 10.32, 11.75], [9.51, 1.4, 11.65], [13.15, 4.47, 0.41]]}}, "density": {"method": "The volume that VASP's r²SCAN+rVV10 gave after the learned potential's quench.", "known_error": "It was about 4% under the measured density in 32 chalcogenide glasses and films.", "g_per_cm3": 5.38}, "thermal_conductivity": {"method": "Calculated by the harmonic theory of Allen and Feldman, in r²SCAN+rVV10 without spin, by our plane-wave PAW DFT code. That relaxed the cell's atoms again at its volume, to 0.003 eV/Å, and found its force constants by perturbation theory, at 300 eV and Γ. They were interpolated to 4×4×4 wavevectors, with the long-ranged forces of the Born charges. A mode's diffusivity sums its couplings to the others by the heat flux, and we gave that sum's delta function a Gaussian's standard deviation of 0.32 meV, which is four spacings of the lower half of the modes. The modes have Bose–Einstein statistics, and the structure is frozen at every temperature. Anharmonicity, the long free paths of sound waves, any electrons' heat and a film's interfaces are left out.", "known_error": "It usually reads low, and it failed its check on changes. For about 35 chalcogenide glasses and films at room temperature, it gave a median of about 0.75 of the measured value, and 0.6 to 1.15 for eight in ten. Most bulk selenides read about 0.7, as did Ge₂Sb₂Te₅, the best-measured film, while one laboratory's films and two Te-rich glasses mostly read high. It followed the changes among bulk Ge–Ga–Se glasses, but among like tellurides it did worse than assuming none. Other temperatures are unchecked, and many such glasses soften or crystallise below 600 K.", "at_300_k_w_per_m_k": 0.193, "along_x_y_and_z_at_300_k_w_per_m_k": [0.175, 0.214, 0.189], "by_temperature_w_per_m_k": {"100 K": 0.172, "150 K": 0.184, "200 K": 0.189, "250 K": 0.191, "300 K": 0.193, "400 K": 0.194, "500 K": 0.195, "600 K": 0.195}}, "dielectric_response": {"method": "Perturbation theory in r²SCAN+rVV10 by our DFT code, on one shifted k-point, with the ions' part from the harmonic modes at Γ. One soft mode can dominate that part in a cell.", "known_error": "These weren't checked against measurements, and defect levels in a quenched cell's gap can inflate them. In 99 chalcogenide cells the electronic constant was a median 6% above that of a method in VASP, and the static one 9%. In this cell, the program warned that the k-points may be too few for this response.", "electronic_dielectric_constant": 13.3, "static_dielectric_constant": 37.5, "mean_born_charges_e": {"Sb": 2.82, "Se": -2.4}}, "notes_on_the_results": {"remarks": ["1 of the 6 melts showed Bragg peaks at first, and ended amorphous only when cooled again, faster."]}, "run_times": ["r²SCAN+rVV10 relaxation, perturbation theory with a field and Allen–Feldman sums in our DFT code (100 atoms): 1,204 s on 16 vCPUs (AMD EPYC)."]}